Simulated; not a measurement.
{"material": "NaIrO3", "space_group": "Cmcm (63)", "method": "Plane-wave PAW DFT in our DFT code, on a perfect, fully ordered crystal, which may really be disordered, or stable only at another pressure or temperature. The main method, r²SCAN, relaxed it at 0 K within its space group, and searched its primitive cell for a lower electronic or magnetic state. Its Fermi surface is in r²SCAN, PBEsol, LAK (the meta-GGA of Lebeda, Aschebrock and Kümmel), HSE06 and r²SCAN with spin–orbit coupling, all from that structure and any moments, with no further search. Spin–orbit coupling is left out unless it's named. The interpolated bands were cut into sheets at a row of energies, for a thermal mean at 295 K, and Chambers's formula was summed over the electrons' semiclassical orbits on them, without magnetic breakdown. Except in any section on phonons, the scattering isn't calculated. Every state is assumed to have either the same mean free path λ or the same relaxation time, whose size then cancels from the weak-field Hall coefficient. The Hall tensors for assumed scattering in r²SCAN, PBEsol, LAK, HSE06 and r²SCAN with spin–orbit coupling, at 295 and 0 K, and any bands' parts of them, come instead from further runs, in which our own code summed the weak-field limit of Chambers's formula over the sheets' triangles, with no orbits. Those sheets were cut at the usual accuracy.", "definitions": "The Hall tensor R is that of E = (R B) × J, and is negative for electrons. Its mean is a third of its trace. The Hall density is 1/|eR|, from that mean, and counts the carriers only for a single round pocket. ρλ is the resistivity times an equal path, and its mean is that of the mean conductivity. The Hall mobility is the size of the mean R over the mean resistivity, so in an anisotropic metal it mixes directions. It's left out where the anisotropy is extreme, or puts it above the mobility for every choice of axes. The ballistic conductance is per area of the named plane. x lies along a, y in the plane of a and b, and z at right angles to both.", "tests": "Our tests, as shares of a Hall tensor's largest component (or of 0.5e-10 m³/C, if that is more), for assumed scattering: in the main method, finer meshes and sheets moved about 4,000 metals' tensors at 0 K by a median 0.3%, about one in 100 by over 10%, and the worst by 56%. Our own sum over the triangles stands in for the orbits where the usual sheets failed, where ρλ differs over tenfold between directions, or where the tensors at 0 and 295 K lie very far apart. In PBEsol, VASP with BoltzTraP2 repeated 131 cells of up to 8 atoms within a median 2.5% for equal paths and 5% for equal times, though a tenth were over about 20% off, and the worst 73%. The finer settings moved the mean transverse magnetoresistance at 100 T nm by a median 0.3% of itself and up to 20%, where it's over 0.001%. HSE06's k-mesh is twice as coarse as the others', and neither it nor the phonons' meshes were tested.", "lab_check": "Our Hall coefficients missed their lab check, which was fixed beforehand for equal paths. In 15 nonmagnetic compounds at room temperature, two of them silicides and none an aluminide, the main method's differed from the measured ones by a median 59%, with one sign wrong, and 5 of 14 elements' signs were wrong too. For equal times the compounds' differed by 57%, with no sign wrong. With the phonons' own scattering they differed by 39%, with no sign wrong, in the 14 that gave a value. Most of the measurements are of films or were read off figures, and three doubtful ones were left out. Other studies of three of our worst misses, which we looked for only afterwards, differ from those used by up to tenfold and lie nearer to ours, so these figures may overstate our errors up to twofold.", "doubts": ["Some of these results are doubtful; see the notes after them."], "with_the_phonons'_scattering": "Its phonons weren't calculated, so its stability is unchecked too.", "Hall_coefficient_at_295_K_for_assumed_scattering_1e-10_m3_C": {"r²SCAN": {"equal_mean_free_paths": {"field along a": -6.19, "field along b": -1.64, "field along c": 0.378, "mean": -2.49}, "equal_relaxation_times": {"field along a": -4.17, "field along b": -1.53, "field along c": 0.582, "mean": -1.71}}, "PBEsol": {"equal_mean_free_paths": {"field along a": -5.56, "field along b": -1.67, "field along c": 0.115, "mean": -2.37}, "equal_relaxation_times": {"field along a": -4.07, "field along b": -1.24, "field along c": -0.11, "mean": -1.8}}, "LAK": {"equal_mean_free_paths": {"field along a": -6.44, "field along b": -1.68, "field along c": 0.6, "mean": -2.51}, "equal_relaxation_times": {"field along a": -3.92, "field along b": -1.6, "field along c": 1.16, "mean": -1.45}}, "HSE06": {"equal_mean_free_paths": {"field along a": -10.2, "field along b": -1.62, "field along c": 0.821, "mean": -3.68}, "equal_relaxation_times": {"field along a": -3.72, "field along b": -1.43, "field along c": 2.81, "mean": -0.782}}, "r²SCAN with spin–orbit coupling": {"equal_mean_free_paths": {"field along a": -5.03, "field along b": -1.85, "field along c": -0.591, "mean": -2.49}, "equal_relaxation_times": {"field along a": -0.831, "field along b": 0.464, "field along c": 2.53, "mean": 0.72}}}, "its_mean_for_equal_paths": {"sign": "All 5 methods with a value have it negative, though they share that assumption.", "range_across_methods_1e-10_m3_C": 1.31, "as_percent_of_their_mean_size": 48.0, "equal_times_give_the_opposite_sign_in": ["r²SCAN with spin–orbit coupling"]}, "from_that_mean": {"r²SCAN": {"sign": "as of electrons", "Hall_density_1e22_per_cm3": 2.51, "Hall_density_per_atom": 0.28}, "PBEsol": {"sign": "as of electrons", "Hall_density_1e22_per_cm3": 2.63, "Hall_density_per_atom": 0.294}, "LAK": {"sign": "as of electrons", "Hall_density_1e22_per_cm3": 2.49, "Hall_density_per_atom": 0.277}, "HSE06": {"sign": "as of electrons", "Hall_density_1e22_per_cm3": 1.7, "Hall_density_per_atom": 0.189}}, "by_band_in_r²SCAN_for_equal_paths": {"about": "The bands near the Fermi level, upwards in energy, but for those with next to no part. Two that a screw axis sticks together on a face of the zone count as one.", "bands": [{"percent_of_the_conductivity": 34.7, "part_of_the_mean_Hall_coefficient_1e-10_m3_C": -0.376}, {"percent_of_the_conductivity": 65.3, "part_of_the_mean_Hall_coefficient_1e-10_m3_C": -2.11}]}, "magnetoresistance": {"about": "The rise of the resistivity in a field, in % and to no finer than 0.001, for equal paths. It depends only on the field times the path. A mean is over fields and currents along x, y and z. These values have no lab check.", "transverse_mean": {"r²SCAN": {"100 T nm": 1.1, "1000 T nm": 32.0}, "PBEsol": {"100 T nm": 1.0, "1000 T nm": 33.0}, "LAK": {"100 T nm": 1.2, "1000 T nm": 32.0}, "HSE06": {"100 T nm": 1.3, "1000 T nm": 28.0}, "r²SCAN with spin–orbit coupling": {"100 T nm": 0.54, "1000 T nm": 25.0}}, "longitudinal_mean": {"r²SCAN": {"100 T nm": 0.91, "1000 T nm": 19.0}, "PBEsol": {"100 T nm": 1.0, "1000 T nm": 23.0}, "LAK": {"100 T nm": 0.85, "1000 T nm": 18.0}, "HSE06": {"100 T nm": 0.5, "1000 T nm": 13.0}, "r²SCAN with spin–orbit coupling": {"100 T nm": 0.34, "1000 T nm": 10.0}}, "in_r²SCAN_at_100_T_nm": {"field along x": {"current along x": 0.027, "current along y": 0.36, "current along z": 0.056}, "field along y": {"current along x": 1.6, "current along y": 2.6, "current along z": 3.5}, "field along z": {"current along x": 0.023, "current along y": 1.3, "current along z": 0.06}}}, "Fermi_surface": {"r²SCAN": {"rho_lambda_1e-16_ohm_m2": {"along a": 8.44, "along b": 896.0, "along c": 14.6, "mean": 16.0}, "mean_speed_1e5_m_s": 3.07, "ballistic_conductance_1e15_S_m2": {"(001)": 0.441, "(100)": 0.663, "(010)": 0.0452, "(110)": 0.635, "(101)": 0.677, "(011)": 0.364, "(111)": 0.652}}, "PBEsol": {"rho_lambda_1e-16_ohm_m2": {"along a": 8.52, "along b": 654.0, "along c": 14.6, "mean": 16.0}, "mean_speed_1e5_m_s": 2.89, "ballistic_conductance_1e15_S_m2": {"(001)": 0.445, "(100)": 0.663, "(010)": 0.054, "(110)": 0.634, "(101)": 0.672, "(011)": 0.367, "(111)": 0.648}}, "LAK": {"rho_lambda_1e-16_ohm_m2": {"along a": 8.4, "along b": 927.0, "along c": 14.8, "mean": 16.0}, "mean_speed_1e5_m_s": 3.1, "ballistic_conductance_1e15_S_m2": {"(001)": 0.438, "(100)": 0.664, "(010)": 0.044, "(110)": 0.636, "(101)": 0.678, "(011)": 0.361, "(111)": 0.653}}, "HSE06": {"rho_lambda_1e-16_ohm_m2": {"along a": 8.26, "along b": 1860.0, "along c": 17.2, "mean": 16.7}, "mean_speed_1e5_m_s": 4.31, "ballistic_conductance_1e15_S_m2": {"(001)": 0.384, "(100)": 0.657, "(010)": 0.0308, "(110)": 0.629, "(101)": 0.669, "(011)": 0.317, "(111)": 0.644}}, "r²SCAN with spin–orbit coupling": {"rho_lambda_1e-16_ohm_m2": {"along a": 11.2, "along b": 968.0, "along c": 22.5, "mean": 22.2}, "mean_speed_1e5_m_s": 2.26, "ballistic_conductance_1e15_S_m2": {"(001)": 0.301, "(100)": 0.505, "(010)": 0.0411, "(110)": 0.484, "(101)": 0.496, "(011)": 0.25, "(111)": 0.478}}}, "at_0_K": {"Hall_coefficient_1e-10_m3_C": {"r²SCAN": {"equal_mean_free_paths": {"field along a": -5.39, "field along b": -1.41, "field along c": 1.06, "mean": -1.91}, "equal_relaxation_times": {"field along a": -3.99, "field along b": -1.49, "field along c": 0.733, "mean": -1.58}}}, "largest_change_of_a_component_with_finer_meshes_and_sheets_in_r²SCAN": {"equal_mean_free_paths": {"1e-10_m3_C": 0.003, "percent_of_the_largest_component": 0.1}, "equal_relaxation_times": {"1e-10_m3_C": 0.016, "percent_of_the_largest_component": 0.4}}}, "copper_calculated_likewise": {"Hall_coefficient_at_295_K_1e-10_m3_C": {"with_the_phonons'_scattering": {"r²SCAN": -0.399, "PBEsol": -0.389, "RPBE": -0.477}, "equal_mean_free_paths": {"r²SCAN": -0.357, "PBEsol": -0.358, "LAK": -0.35, "HSE06": -0.375}, "equal_relaxation_times": {"r²SCAN": -0.452, "PBEsol": -0.453, "LAK": -0.444, "HSE06": -0.472}}, "transverse_magnetoresistance_at_100_T_nm_percent": {"r²SCAN": 0.027, "PBEsol": 0.027, "LAK": 0.027, "HSE06": 0.028}}, "structure_in_r²SCAN": {"conventional_cell": {"lengths_A": [3.0675, 10.1661, 7.1518], "angles_deg": [90.0, 90.0, 90.0]}, "primitive_vectors_A": [[1.5338, -5.0831, 0.0], [1.5338, 5.0831, 0.0], [0.0, 0.0, 7.1518]], "fractional_sites": [["Na", 0.7484, 0.2516, 0.25], ["Na", 0.2516, 0.7484, 0.75], ["Ir", 0.0, 0.0, 0.0], ["Ir", 0.0, 0.0, 0.5], ["O", 0.0722, 0.9278, 0.25], ["O", 0.9278, 0.0722, 0.75], ["O", 0.6151, 0.3849, 0.5574], ["O", 0.3849, 0.6151, 0.0574], ["O", 0.6151, 0.3849, 0.9426], ["O", 0.3849, 0.6151, 0.4426]]}, "notes_on_the_results": {"doubts": ["In HSE06 the program warned of a possible lower state, with a gap or unpaired spins, though true metals can get that warning too. None was searched for.", "In r²SCAN its ρλ differs 110-fold between directions, so a polycrystal's Hall coefficient can lie far from this mean.", "In r²SCAN, PBEsol, LAK, HSE06 and r²SCAN with spin–orbit coupling it conducts so poorly in some direction that the Hall components with the current or the Hall voltage along it, and so their mean, may be numerically unsure."]}, "run_times": ["r²SCAN relaxation of the crystal, with a search for lower electronic states, in our DFT code (10 atoms): 1,353 s on 32 vCPUs (Intel Xeon).", "r²SCAN Fermi sheets at 295 K, with their orbits in a magnetic field, in our DFT code (10 atoms): 137 s on 16 vCPUs (Intel Xeon).", "r²SCAN Fermi sheets at 0 K, with their orbits in a magnetic field, in our DFT code, 2 runs (10 atoms): 31 to 124 s each on 16 vCPUs (AMD EPYC, Intel Xeon).", "PBEsol Fermi sheets at 295 K, with their orbits in a magnetic field, in our DFT code (10 atoms): 133 s on 16 vCPUs (Intel Xeon).", "LAK Fermi sheets at 295 K, with their orbits in a magnetic field, in our DFT code (10 atoms): 75 s on 16 vCPUs (AMD EPYC).", "HSE06 Fermi sheets at 295 K, with their orbits in a magnetic field, in our DFT code (10 atoms): 266 s on 16 vCPUs (AMD EPYC).", "r²SCAN with spin–orbit coupling Fermi sheets at 295 K, with their orbits in a magnetic field, in our DFT code (10 atoms): 244 s on 16 vCPUs (AMD EPYC).", "r²SCAN Fermi sheets at 295 K, for the sum over their triangles, in our DFT code (10 atoms): 139 s on 16 vCPUs (Intel Xeon).", "PBEsol Fermi sheets at 295 K, for the sum over their triangles, in our DFT code (10 atoms): 100 s on 16 vCPUs (Intel Xeon).", "LAK Fermi sheets at 295 K, for the sum over their triangles, in our DFT code (10 atoms): 285 s on 16 vCPUs (Intel Xeon).", "HSE06 Fermi sheets at 295 K, for the sum over their triangles, in our DFT code (10 atoms): 699 s on 16 vCPUs (AMD EPYC).", "r²SCAN with spin–orbit coupling Fermi sheets at 295 K, for the sum over their triangles, in our DFT code (10 atoms): 405 s on 16 vCPUs (AMD EPYC).", "r²SCAN Fermi sheets at 0 K, for the sum over their triangles, in our DFT code (10 atoms): 115 s on 16 vCPUs (Intel Xeon)."]}